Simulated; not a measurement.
{"formula": "Fe2VO3(PO4)", "space_group": "Cm", "property": "relaxed structure and formation energy", "method": {"name": "r²SCAN+U (U = 2.5 eV on Fe and 1 eV on V)", "program": "dft", "known_error": "On oxides and halides with a U in our tests, it missed measured formation enthalpies by 0.03 eV per atom and volumes by 1% on average. Its competing phases and elements may have used one too. Put on one zero, their energies agreed within 0.13 meV per atom in nine of ten, but about one magnetic run in fifty ended in another state."}, "notes": ["A learned potential took the relaxation's first steps, and DFT finished it. No distortion of lower symmetry was looked for, except any that an order of spins or orbitals brings, so the crystal may be unstable against one.", "The hull is built from a list of measured and predicted phases of these elements, in the same method. Most of those were relaxed by a learned potential and then loosely by DFT, which in a few left the potential's cell as it was.", "The energies of the metals with a U, and of O₂, F₂ and Cl₂, each have a shift that is fitted to measured formation enthalpies.", "A label such as O1 counts that element's sites, in the structure's order.", "The formation energy is relative to Fe's fitted energy, V's fitted energy, black P (measured enthalpies usually start from red P or else from white P, which lies higher) and O₂'s fitted energy.", "Our list of phases has no other structure of this formula, so none was compared.", "In our tests on oxides, the gap in r²SCAN with a U missed measured ones by 0.5 eV on average, and was about as often too wide as too narrow.", "r²SCAN+U can choose the wrong magnetic order, or give one to a crystal that really has none."], "caution": "Some of these results are doubtful; see the notes after them.", "structure": {"cell": {"a": 6.428, "b": 8.59, "c": 4.72, "beta": 101.43}, "sites": [["Fe", "4b", 0, 0.1916, 0], ["V", "2a", 0.2621, 0, 0.5944], ["P", "2a", 0.7341, 0, 0.4053], ["O", "2a", 0.1279, 0, 0.2471], ["O", "2a", 0.5303, 0, 0.533], ["O", "2a", 0.9165, 0, 0.6741], ["O", "4b", 0.2376, 0.3528, 0.2214], ["O", "4b", 0.2599, 0.1681, 0.7879]], "relaxed_in": "r²SCAN+U (U = 2.5 eV on Fe and 1 eV on V)", "before_relaxation": {"source": "a calculated one from the Open Quantum Materials Database", "space_group": "Cm", "cell": {"a": 6.452, "b": 8.602, "c": 4.704, "beta": 102.07}, "sites": [["Fe", "4b", 0, 0.1919, 0], ["V", "2a", 0.2618, 0, 0.5977], ["P", "2a", 0.7337, 0, 0.4079], ["O", "2a", 0.1267, 0, 0.2426], ["O", "2a", 0.5316, 0, 0.539], ["O", "2a", 0.9202, 0, 0.68], ["O", "4b", 0.2365, 0.3514, 0.2266], ["O", "4b", 0.2631, 0.1704, 0.7947]]}}, "values": {"formation_energy_eV_per_atom": -2.164, "energy_above_hull_meV_per_atom": 20, "band_gap_eV": 1.03, "gap_is_direct": false, "least_direct_gap_eV": 1.3, "density_g_per_cm3": 3.97, "volume_Å3_per_atom": 11.61, "magnetic_order": "ferromagnetic", "kind_of_order_is_decided_in_this_method": false, "net_moment_μB_per_formula_unit": 8.0, "dimensions_of_bonding": 3, "is_polar": true, "nearest_neighbours_Å": {"P–O": 1.54, "V–O": 1.69, "Fe–O": 2.06}, "neighbours": {"Fe": "6 O at 2.06 to 2.24 Å", "V": "5 O (4 at 1.69 to 1.80 and 1 at 2.33 Å)", "P": "4 O (2 at 1.54 and 2 at 1.55 Å)", "O1 and O5": "1 V at 1.69 to 1.71 Å and 2 Fe at 2.06 to 2.12 Å", "O2": "1 P at 1.55 Å and 1 V at 1.80 Å (P–O–V 167°)", "O3": "1 P at 1.55 Å, 2 Fe at 2.24 Å and 1 V at 2.33 Å", "O4": "1 P at 1.54 Å and 2 Fe at 2.17 and 2.19 Å"}, "shortest_distances_of_other_pairs_Å": {"Fe–V": 3.24, "Fe–Fe": 3.29}, "lowest_mixture_of_other_formulas": [{"formula": "Fe3(PO4)2", "space_group": "P2_1/c", "share_of_atoms": 0.295, "formation_energy_eV_per_atom": -2.156, "structure_is_from": "the Materials Project"}, {"formula": "Fe7(PO4)6", "space_group": "P-1", "share_of_atoms": 0.28, "formation_energy_eV_per_atom": -2.199, "structure_is_from": "the Materials Project"}, {"formula": "VO2", "space_group": "P2_1/c", "share_of_atoms": 0.273, "formation_energy_eV_per_atom": -2.465, "structure_is_from": "our own calculations"}, {"formula": "Fe2O3", "space_group": "R-3c", "share_of_atoms": 0.151, "formation_energy_eV_per_atom": -1.703, "structure_is_from": "the Materials Project"}], "energy_above_that_mixture_meV_per_atom": 20}, "notes_on_the_results": {"notes": ["Through its 6 O, Fe shares edges with 3 Fe and 1 V, and corners with 2 V and 3 P. Through its 5 O, V shares edges with 2 Fe, and corners with 4 Fe and 2 P. Through its 4 O, P shares corners with 6 Fe and 2 V.", "The magnetic order is undecided, since the lowest states are too close to rank with confidence.", "Occupations of the d shells' natural orbitals, out of 1 for each spin, with U = 2.5 eV on Fe and 1 eV on V: Fe, majority 1.00 × 2, 0.99 × 2, 0.98 and minority 0.98, 0.10, 0.08, 0.04, 0.03; V, majority 0.37 × 2, 0.32 × 2, 0.30 and minority 0.36, 0.34, 0.30, 0.28, 0.22.", "The electrons with a U may settle in several states, and this is the lowest that a search found in this cell.", "The band gap runs from the top of the valence bands at the zone-boundary point k = (0, 1, 0.5) in the minority spin to the bottom of the conduction bands at the zone-boundary point k = (0, 0, 0.5) in the other. The least direct gap within one spin lies at the zone-boundary point k = (0, 1, 0.5). Here k is in the reciprocal axes of the conventional cell."]}, "run_times": {"relaxation_and_ground_state": ["The learned potential PET-OMat, first guess at the structure, which DFT may not use (11 atoms): 14 s on 4 vCPUs (AMD EPYC).", "r²SCAN+U single point, 17 runs: from 9 s (11 atoms, 80 k-points, light settings) to 58 s (22 atoms, 40 k-points, spin-polarised, light settings) on 4 vCPUs (AMD EPYC), summing to 8.4 min.", "r²SCAN+U single point, 6 runs (spin-polarised): from 25 s (11 atoms, 384 k-points) to 3.5 min (44 atoms, 96 k-points) on 16 vCPUs (AMD EPYC), summing to 6.0 min.", "r²SCAN+U search for the lowest filling of the orbitals, 2 runs (11 atoms, 3×3×3 k-mesh, spin-polarised, light settings): 76 s to 3.1 min each on 4 vCPUs (AMD EPYC).", "r²SCAN+U relaxation (11 atoms, 144 k-points, spin-polarised, 11 steps): 45 s on 16 vCPUs (AMD EPYC).", "r²SCAN+U single point with band energies, 3 runs (11 atoms, 384 k-points, spin-polarised): from 22 s (bands at 10 k-points) to 28 s (bands at 146 k-points) on 16 vCPUs (AMD EPYC), summing to 73 s.", "Together these used 3.0 vCPU-hours."]}}